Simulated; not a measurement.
{"formula": "BaPt2Bi2", "space_group": "I4/mmm", "property": "orbital make-up of the electronic states", "method": {"name": "r²SCAN+rVV10, with Löwdin's projections of the states", "program": "our DFT code", "known_error": "In our tests on 61 crystals, our DFT code and VASP agreed within 0.05 eV on a centre and 1 point on a share nine times in ten, but another choice of orbitals often changes a share by 10 to 60% of itself, and typically moves a centre by 0.1 eV, or by 0.3 for an early metal's d and 0.7 for a metal's p."}, "notes": ["Our DFT code projects the states on free atoms' orbitals, made orthogonal by Löwdin's method, and our own script averages over energy, so counts and shares are approximate.", "A shell's centre is the mean energy of the middle 80% of its filled states, over all its element's atoms, and its marks are the means around their 10% and 90% points. Its count includes its share of the bonds, so a formally empty shell has one too.", "Energies are from the Fermi level, and states are counted down to −12 eV, or −17 for Ba 5p, Bi 6s and Bi 6p. A shell may have gaps between its marks, so its centre is a mean and needn't be a level. Weight in a distant band can pull a mark far out, and the centre too.", "Densities of states are of both spins, and are converged to about 5%, except beside narrow peaks and in dips. Those at the Fermi level are averaged over about 0.1 eV, so beside a steep edge they take in its tail.", "The rest of the states lies in shells that aren't named, such as most elements' outer s, or in no orbital, as between the atoms. Most metals' empty p shells aren't projected on, so their neighbours' counts and shares take in part of that weight.", "The empty d shell of Ba is projected on for the shares, and not for the counts.", "The d shell of Ba is wide enough to take in part of the neighbours' states, so its weight at the Fermi level can be too high.", "These states are calculated without spin–orbit coupling, which would split Ba 5p, Bi 6p and Pt 5d."], "values": {"filled_shells": {"Ba 5p": {"electrons_per_atom": 6.0, "centre_eV": -13.66, "lower_mark_eV": -14.0, "upper_mark_eV": -12.8}, "Pt 5d": {"electrons_per_atom": 9.1, "centre_eV": -3.02, "lower_mark_eV": -4.4, "upper_mark_eV": -1.3}, "Bi 6s": {"electrons_per_atom": 1.8, "centre_eV": -11.07, "lower_mark_eV": -12.8, "upper_mark_eV": -4.6}, "Bi 6p": {"electrons_per_atom": 3.4, "centre_eV": -3.37, "lower_mark_eV": -6.5, "upper_mark_eV": -0.6}}, "states_at_the_fermi_level_per_eV_per_atom": 0.45, "mean_states_per_eV_per_atom_in_ranges_from_the_fermi_level": {"−1.5 to 0 eV": 0.65, "−0.3 to 0 eV": 0.6, "0 to 0.3 eV": 0.35, "0 to 1.5 eV": 0.42}, "shares_at_the_fermi_level_percent": {"Bi 6p": 35, "Pt 5d": 29, "Ba 5d": 17, "Bi 6s": 4, "the rest": 15}, "states_at_the_fermi_level_per_eV_per_atom_of_its_element": {"Ba 5d": 0.37, "Pt 5d": 0.32, "Bi 6s": 0.048, "Bi 6p": 0.4}}, "structure": {"cell": {"a": 4.962, "c": 10.601}, "sites": [["Ba", "2a", 0, 0, 0], ["Pt", "4e", 0, 0, 0.3731], ["Bi", "4d", 0, 0.5, 0.25]], "relaxed_in": "r²SCAN+rVV10", "starting_structure": "a calculated one from the Alexandria database"}, "ground_state": {"method": "r²SCAN+rVV10", "program": "our DFT code", "energy_above_hull_meV_per_atom": 75, "magnetic_order": "none"}, "notes_on_the_results": {"notes": ["Within 1.5 eV of the Fermi level the density of states, per eV and atom and averaged over about 0.1 eV, is highest (1.26) at the lower end of that range. Within 1.5 eV of the Fermi level it is lowest (0.32) at +0.20 eV.", "The remaining notes are on the crystal's structure and ground state.", "The crystal lies 75 meV per atom above another structure of this formula, one built by analogy with a form of BaPd₂Bi₂, in space group P2_1/m.", "Spin–orbit coupling takes the ground state's density of states at the Fermi level from 0.45 to 0.56 per eV per atom."]}, "run_times": {"this_property": ["Our DFT code, r²SCAN+rVV10 single point with density of states, 2 runs (5 atoms, 8×8×8 k-mesh, 15×15×15 k-mesh for the density of states): 13 to 18 s each on 16 vCPUs (Intel Xeon).", "Of these, the runs added for the analysis of the shells (methods run: r²SCAN+rVV10) used 3.5 vCPU-minutes.", "Of these, the runs added for the analysis of the Fermi level (methods run: r²SCAN+rVV10) used 4.8 vCPU-minutes.", "A calculation may also rest on runs that weren't added for it."]}}